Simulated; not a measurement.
{"material": "amorphous SiO₂/largely crystalline HfO₂ with an oxide layer of 50% Ga and 50% Sc, at 3.6×10¹⁴ cations/cm²", "family": "thinner and thicker dipole layers between amorphous silica and largely crystalline hafnia", "design": {"dopant": "Sc", "codopant": "Ga", "share": 50, "cations": 4}, "added_cations_1e14_per_cm2": {"Ga": 1.81, "Sc": 1.81}, "method": "Learned potentials made this structure. NEP89 quenched the two films, and PET-MAD relaxed them, and then, with every mass set to 25 u, melted the middle of the stack at 5000 K, held it at 3200 K for 4.5 ps, cooled it to 1400 K in 9 ps and then to 100 K, and relaxed it. r²SCAN at 500 eV (PAW, Γ point, dipole correction) then relaxed it for up to 12 steps, towards 0.12 eV/Å. Atoms tagged 0 stayed where the potentials put them, and those tagged 2 moved as one body. The undoped stacks' and crystalline oxides' values were calculated beforehand in the DFT code, with the same PAW files. A threshold shift is the vacuum step of a blank, which is the same stack with a layer of HfO₂, less this stack's. The blank's layer has as many cations as this one. What HSE06 adds to the blank is taken from a blank with eight. No cell was tested for whether bonds still join the silica to the hafnia.", "check_against_measurements": "At this dose the method failed its check. With La, Al and Y, mean shifts from the blank were 0.165 V off, where predicting no shift gives 0.166, though the three came out in the measured order. From the stack with no layer, which wasn't the check's zero, they were 0.05 V off. The measured values were interpolated or scaled from other doses, and the other elements and quantities are unchecked at this one. No measured shift was compared for Ga. Measured with Sc alone, in other stacks: −0.05 V for a whole film of its oxide, with fixed charge taken out (Adachi et al., ECS Transactions 11(4), 157, 2007).", "limits": "There is no silicon channel, gate metal or fixed charge, and the layer was put at the interface by hand. The potentials have no explicit long-range electrostatics. PET-MAD's energies favour large dipoles more than r²SCAN's do, so it probably exaggerates differences between layers. The slab's free faces can set its gap. The melt's height is fixed by an assumed volume for each oxide, which the added thickness mostly repeats.", "note": "This is one small glass. Its step scatters from glass to glass by 0.6 to 1.2 V, depending on the layer, so only the mean of many is a prediction. A state's shares are as the DFT code divides it among the atoms, and another division would give other shares.", "zero_of_the_shifts": "The blank only adds HfO₂ to HfO₂, which should shift nothing, yet its vacuum step lies 0.21 ± 0.05 V from that of the stack with no layer, for an unknown cause. So the zero of these shifts is unsure by about that much, and those from the blank were mostly more negative than the measured ones. This layer's mean shift is negative from the blank and positive from the stack with no layer, so the calculation doesn't show which way it moves a threshold.", "threshold_shift_of_all_cells_V": {"mean": -0.055, "standard_error": 0.077, "cells": 127, "mean_from_the_stack_with_no_layer": 0.153}, "r2SCAN": {"vacuum_step_hafnia_less_silica_eV": -1.62, "slab_gap_eV": 4.298, "highest_filled_state_shares": {"O": 0.96, "Si": 0.0, "Hf": 0.04, "Ga": 0.0, "Sc": 0.0}, "lowest_empty_state_shares": {"O": 0.52, "Si": 0.01, "Hf": 0.37, "Ga": 0.02, "Sc": 0.09}, "threshold_shift_V": -0.248, "largest_force_left_eV_per_angstrom": 0.091, "dopants": {"Ga": {"effective_coordination_number": 3.97, "oxygen_bond_angstrom": 1.844, "share_of_its_oxygens_on_Si": 0.5, "share_of_its_oxygens_on_Hf": 0.5}, "Sc": {"effective_coordination_number": 4.59, "oxygen_bond_angstrom": 2.036, "share_of_its_oxygens_on_Si": 0.5, "share_of_its_oxygens_on_Hf": 0.5}}, "Si_O_Si_bridges": 41, "oxygens_on_one_Si": 14, "O_O_bonds": 0}, "structure_from_the_learned_potentials": {"cell_angstrom": [10.5, 10.5, 28.0], "elements": "O O O O Si O O Si Si Si O O Si O O O O Si Si O O O O O Si Si O Si O O O O O Si Si Si O Si Si Si Si O O O O O O Si O O O O O O O O O O Si Si Si O O Si O O Si O O O Si O O O Hf O O Hf O O O Hf O O Hf O Hf Hf O O O O Hf Hf Hf O O O Hf Hf O O O O O O O Hf Hf Hf Hf O O Hf Hf O O O O Hf O O Hf Hf O Hf O Hf O O O Hf O O O O O O Hf O O O O O O O Ga O O Sc Ga O Sc O", "tags": "0100101111100111011011101001101010000000011100100110101000010000011011102121121212222122211211122112222222111111122211111211211212121212222212111111111111", "positions_angstrom": [[6.782, 2.084, 7.723], [9.183, 8.62, 11.027], [2.41, 1.189, 8.52], [6.141, 0.869, 5.483], [0.353, 5.212, 14.96], [6.708, 7.78, 6.751], [5.831, 8.652, 14.865], [1.618, 1.975, 12.469], [10.169, 5.021, 9.997], [5.74, 6.448, 11.145], [3.061, 5.791, 12.515], [4.824, 8.987, 5.604], [7.979, 6.825, 7.169], [8.064, 2.416, 12.437], [4.041, 3.688, 10.254], [9.046, 6.031, 10.532], [10.348, 5.186, 8.405], [2.624, 0.345, 9.917], [8.439, 7.467, 10.126], [9.706, 1.882, 8.125], [1.873, 1.145, 11.117], [8.81, 10.212, 13.379], [9.725, 3.556, 10.532], [5.014, 4.557, 7.92], [5.358, 0.568, 11.276], [10.426, 5.354, 6.789], [1.465, 5.712, 6.337], [1.614, 5.056, 12.236], [2.059, 9.368, 9.592], [2.702, 5.34, 8.615], [1.052, 5.386, 10.783], [10.083, 3.88, 6.233], [0.005, 2.093, 12.657], [9.359, 0.531, 8.96], [7.016, 2.098, 6.11], [4.957, 0.007, 6.211], [5.346, 5.989, 5.661], [6.513, 0.741, 8.58], [1.21, 9.049, 8.243], [5.143, 7.518, 6.271], [9.977, 2.309, 6.579], [6.878, 7.429, 10.58], [0.13, 8.387, 13.342], [9.091, 3.738, 18.506], [9.336, 6.486, 6.294], [7.905, 10.429, 8.598], [4.083, 10.498, 10.482], [2.366, 6.455, 7.488], [0.948, 1.643, 6.244], [6.161, 10.017, 12.142], [6.232, 1.224, 10.089], [7.331, 5.355, 7.359], [8.003, 7.758, 13.168], [8.602, 1.874, 5.77], [4.686, 6.265, 9.95], [1.222, 7.476, 8.033], [6.362, 3.542, 5.71], [3.753, 7.246, 7.134], [2.174, 0.802, 6.924], [3.829, 6.944, 13.44], [5.979, 4.816, 6.64], [10.334, 9.829, 8.518], [5.356, 10.391, 7.809], [4.13, 4.898, 9.236], [1.809, 9.721, 6.896], [5.061, 7.405, 12.404], [9.355, 2.298, 11.465], [3.577, 0.885, 6.103], [9.386, 0.987, 10.515], [2.893, 8.181, 13.777], [9.204, 8.728, 12.7], [8.545, 7.534, 8.489], [7.629, 5.539, 20.69], [0.228, 6.704, 15.683], [2.377, 6.658, 20.987], [2.38, 6.762, 18.981], [1.781, 4.5, 15.28], [9.379, 1.406, 20.988], [9.399, 1.246, 18.799], [7.627, 8.065, 20.498], [3.555, 2.671, 16.598], [4.127, 4.074, 22.087], [4.119, 2.818, 20.504], [5.877, 8.03, 22.45], [2.377, 1.409, 20.988], [7.553, 9.872, 17.325], [5.879, 6.656, 20.982], [4.126, 9.323, 22.085], [2.38, 5.224, 22.517], [6.364, 1.035, 14.727], [4.847, 1.734, 12.309], [0.624, 8.064, 20.501], [7.82, 8.008, 18.251], [1.314, 8.35, 14.952], [4.157, 3.135, 18.427], [5.88, 5.222, 22.511], [0.625, 2.815, 20.506], [4.69, 9.023, 17.551], [5.727, 9.962, 16.195], [5.878, 1.407, 20.987], [9.378, 2.779, 22.459], [2.375, 8.031, 22.456], [5.877, 10.471, 22.514], [2.378, 10.473, 22.515], [4.127, 0.292, 20.695], [7.627, 2.814, 20.503], [8.56, 1.53, 16.172], [8.181, 1.366, 14.126], [7.681, 2.36, 18.101], [8.592, 5.15, 17.075], [4.132, 7.275, 18.163], [9.939, 8.756, 17.751], [0.8, 10.124, 15.715], [0.627, 9.32, 22.086], [7.628, 9.319, 22.084], [9.378, 10.469, 22.515], [4.331, 6.193, 14.756], [2.284, 7.752, 16.726], [5.992, 6.972, 18.859], [9.781, 0.164, 17.113], [9.254, 6.547, 18.754], [7.628, 0.29, 20.697], [0.728, 7.032, 17.892], [3.69, 4.527, 15.648], [9.377, 8.028, 22.453], [0.549, 3.146, 18.42], [0.481, 5.394, 13.335], [7.629, 4.073, 22.083], [5.777, 1.892, 18.689], [9.376, 5.222, 22.513], [0.7, 4.989, 17.724], [0.628, 4.071, 22.09], [7.046, 3.901, 17.058], [5.876, 2.782, 22.455], [4.013, 0.369, 15.467], [0.628, 0.288, 20.696], [0.63, 5.537, 20.697], [2.376, 2.782, 22.46], [9.38, 6.656, 20.984], [4.119, 8.067, 20.501], [2.411, 2.288, 18.902], [4.127, 5.541, 20.696], [9.521, 4.446, 15.428], [7.67, 6.855, 16.719], [4.541, 3.417, 14.215], [2.183, 3.513, 12.299], [4.627, 1.567, 14.174], [4.149, 5.062, 17.602], [2.318, 1.442, 13.81], [2.198, 1.2, 15.791], [6.415, 8.58, 13.182], [6.027, 5.063, 11.869], [4.559, 3.794, 12.122], [0.645, 1.81, 16.946]]}, "structure_after_r2SCAN": {"cell_angstrom": [10.5, 10.5, 28.0], "elements": "O O O O Si O O Si Si Si O O Si O O O O Si Si O O O O O Si Si O Si O O O O O Si Si Si O Si Si Si Si O O O O O O Si O O O O O O O O O O Si Si Si O O Si O O Si O O O Si O O O Hf O O Hf O O O Hf O O Hf O Hf Hf O O O O Hf Hf Hf O O O Hf Hf O O O O O O O Hf Hf Hf Hf O O Hf Hf O O O O Hf O O Hf Hf O Hf O Hf O O O Hf O O O O O O Hf O O O O O O O Ga O O Sc Ga O Sc O", "tags": "0100101111100111011011101001101010000000011100100110101000010000011011102121121212222122211211122112222222111111122211111211211212121212222212111111111111", "positions_angstrom": [[6.782, 2.084, 7.723], [9.187, 8.662, 10.99], [2.41, 1.189, 8.52], [6.141, 0.869, 5.483], [0.393, 5.044, 14.828], [6.708, 7.78, 6.751], [5.89, 8.53, 14.825], [1.62, 1.917, 12.443], [10.219, 5.02, 9.996], [5.798, 6.378, 11.12], [3.16, 5.671, 12.477], [4.824, 8.987, 5.604], [7.979, 6.825, 7.169], [8.056, 2.413, 12.408], [4.031, 3.668, 10.227], [9.159, 6.077, 10.558], [10.348, 5.186, 8.405], [2.63, 0.315, 9.9], [8.482, 7.468, 10.119], [9.706, 1.882, 8.125], [1.859, 1.088, 11.094], [8.862, 10.193, 13.345], [9.724, 3.572, 10.529], [5.014, 4.557, 7.92], [5.361, 0.481, 11.246], [10.426, 5.354, 6.789], [1.465, 5.712, 6.337], [1.701, 4.973, 12.17], [2.06, 9.341, 9.585], [2.702, 5.34, 8.615], [1.146, 5.317, 10.72], [10.083, 3.88, 6.233], [0.01, 2.086, 12.633], [9.359, 0.531, 8.96], [7.016, 2.098, 6.11], [4.957, 0.007, 6.211], [5.346, 5.989, 5.661], [6.513, 0.741, 8.58], [1.21, 9.049, 8.243], [5.143, 7.518, 6.271], [9.977, 2.309, 6.579], [6.926, 7.37, 10.568], [0.168, 8.338, 13.273], [9.206, 3.492, 18.334], [9.336, 6.486, 6.294], [7.905, 10.429, 8.598], [4.086, 10.434, 10.444], [2.366, 6.455, 7.488], [0.948, 1.643, 6.244], [6.184, 9.914, 12.071], [6.223, 1.207, 10.09], [7.331, 5.355, 7.359], [8.073, 7.72, 13.14], [8.602, 1.874, 5.77], [4.706, 6.246, 9.953], [1.222, 7.476, 8.033], [6.362, 3.542, 5.71], [3.753, 7.246, 7.134], [2.174, 0.802, 6.924], [3.905, 6.828, 13.414], [5.979, 4.816, 6.64], [10.334, 9.829, 8.518], [5.356, 10.391, 7.809], [4.13, 4.898, 9.236], [1.809, 9.721, 6.896], [5.139, 7.295, 12.401], [9.356, 2.308, 11.449], [3.577, 0.885, 6.103], [9.384, 0.995, 10.509], [2.937, 8.05, 13.708], [9.243, 8.712, 12.656], [8.545, 7.534, 8.489], [7.716, 5.175, 20.484], [0.25, 6.507, 15.598], [2.464, 6.294, 20.781], [2.488, 6.448, 18.8], [1.827, 4.351, 15.116], [9.466, 1.042, 20.782], [9.468, 0.957, 18.649], [7.714, 7.701, 20.292], [3.579, 2.491, 16.419], [4.214, 3.71, 21.881], [4.206, 2.453, 20.298], [5.965, 7.666, 22.244], [2.464, 1.045, 20.782], [7.666, 9.626, 17.156], [5.966, 6.292, 20.776], [4.214, 8.959, 21.879], [2.467, 4.86, 22.311], [6.4, 0.942, 14.667], [4.835, 1.623, 12.283], [0.711, 7.7, 20.295], [7.902, 7.754, 18.066], [1.348, 8.15, 14.862], [4.248, 2.845, 18.237], [5.968, 4.858, 22.304], [0.713, 2.451, 20.3], [4.804, 8.836, 17.49], [5.78, 9.842, 16.141], [5.966, 1.043, 20.781], [9.465, 2.415, 22.252], [2.462, 7.667, 22.25], [5.965, 10.107, 22.307], [2.466, 10.109, 22.308], [4.214, -0.072, 20.489], [7.714, 2.45, 20.297], [8.576, 1.359, 16.112], [8.208, 1.342, 14.078], [7.767, 2.126, 17.973], [8.639, 4.909, 16.913], [4.226, 7.054, 18.018], [9.989, 8.512, 17.655], [0.871, 9.898, 15.654], [0.714, 8.956, 21.879], [7.715, 8.955, 21.878], [9.466, 10.105, 22.309], [4.384, 6.088, 14.745], [2.346, 7.549, 16.619], [6.078, 6.664, 18.666], [9.797, -0.094, 16.966], [9.315, 6.251, 18.562], [7.716, -0.074, 20.49], [0.813, 6.794, 17.79], [3.722, 4.381, 15.551], [9.464, 7.664, 22.247], [0.654, 2.916, 18.246], [0.536, 5.345, 13.226], [7.716, 3.709, 21.877], [5.844, 1.556, 18.447], [9.464, 4.858, 22.306], [0.826, 4.755, 17.567], [0.716, 3.707, 21.884], [7.084, 3.679, 16.967], [5.964, 2.418, 22.249], [4.058, 0.191, 15.372], [0.716, -0.076, 20.489], [0.717, 5.173, 20.49], [2.464, 2.417, 22.254], [9.467, 6.292, 20.777], [4.206, 7.703, 20.295], [2.503, 1.94, 18.681], [4.214, 5.177, 20.49], [9.57, 4.229, 15.249], [7.746, 6.619, 16.532], [4.634, 3.316, 14.145], [2.228, 3.428, 12.26], [4.655, 1.46, 14.144], [4.233, 4.798, 17.486], [2.321, 1.35, 13.766], [2.224, 0.991, 15.715], [6.47, 8.503, 13.14], [6.097, 4.969, 11.79], [4.637, 3.696, 12.065], [0.626, 1.632, 16.754]]}, "run_times": ["melt and quench of 2 cells with the learned potential PET-MAD, 64 runs (154 atoms): 1,962 to 5,348 s each on 4 vCPUs (AMD EPYC, Intel Xeon).", "r²SCAN relaxation, 128 runs (154 atoms): 89 to 797 s each on 16 vCPUs (AMD EPYC, Intel Xeon).", "HSE06 single point, 4 runs (154 atoms): 390 to 873 s each on 16 vCPUs (AMD EPYC, Intel Xeon)."]}